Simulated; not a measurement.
{"formula": "Sn6Te5Se", "space_group": "C2/m", "property": "plasma frequency and Fermi velocity", "method": {"name": "r²SCAN+rVV10", "program": "The DFT code and BoltzTraP2 26.3.1", "known_error": "In our tests on 28 metals, its plasma frequencies missed the measured ones by 13% in the median and were mostly too high, most of all in the magnets Fe and FeSn, at 1.7 and 2.6 times the measured."}, "notes": ["The remaining notes are on the crystal's structure and ground state.", "The ground state's two gaps alone don't show whether spin–orbit coupling has inverted the bands."], "caution": "Some of these results are doubtful; see the notes after them.", "values": {"plasma_frequency_eV": null, "rms_fermi_velocity_1e5_m_per_s": null, "resistivity_times_mean_free_path_1e-16_ohm_m2": null}, "structure": {"cell": {"a": 7.679, "b": 13.32, "c": 7.684, "beta": 109.54}, "sites": [["Sn", "4i", 0.2588, 0, 0.7448], ["Sn", "8j", 0.2429, 0.3384, 0.7441], ["Te", "2a", 0, 0, 0], ["Te", "4g", 0, 0.3278, 0], ["Te", "4h", 0, 0.1654, 0.5], ["Se", "2d", 0, 0.5, 0.5]], "relaxed_in": "r²SCAN+rVV10", "starting_structure": "a calculated one from the Alexandria database"}, "ground_state": {"method": "r²SCAN+rVV10", "program": "dft", "energy_above_hull_meV_per_atom": 15, "magnetic_order": "none"}, "notes_on_the_results": {"notes": ["The sums over the Fermi surface are at 300 K, without spin–orbit coupling. The plasma frequency is Drude's, unscreened. All electrons are taken to have one mean free path λ, which isn't calculated. Correlations that make electrons heavier are left out. The figures below failed a check, so they are only a guide, and aren't given as values.", "The plasma frequency is 0.27 eV along b, 0.27 along c and 0.26 normal to the bc plane, with a root mean square of 0.27. The root-mean-square velocity is 4.91 × 10⁵ m/s. On their own k-mesh, these sums have 0.004 states per eV and atom at the Fermi level.", "The resistivity times λ is 3800 × 10⁻¹⁶ Ω m² at 9° from a and 3700 across that direction, with a harmonic mean of 3700. A product of over 999 isn't given as a value, since it is only rough, and the k-mesh's noise can make it far too low.", "With under 0.02 states per eV and atom at the Fermi level the sums are unsure, since the k-meshes may miss or misjudge such small pockets of carriers.", "A check of the slopes at some points suggests that the interpolation makes the plasma frequency about 6% too low.", "The remaining notes are on the crystal's structure and ground state.", "The ground state's bands, in r²SCAN+rVV10, touch or overlap only slightly, and that functional can close a real gap."]}, "run_times": {"this_property": ["r²SCAN+rVV10 single point with band energies, 19 runs (12 atoms, 5×5×5 k-mesh): from 15 s (bands at 68 k-points) to 1.8 min (bands at 1,609 k-points) on 16 vCPUs (AMD EPYC), summing to 20 min.", "BoltzTraP2, band interpolation and Boltzmann transport, 4 runs (12 atoms): from 4 s (4 bands, 68 irreducible k-points) to 7 s (5 bands, 1,241 irreducible k-points) on 4 vCPUs (AMD EPYC), summing to 21 s.", "BoltzTraP2, band interpolation and Boltzmann transport, 2 runs (12 atoms, 5 bands): 44 s (4,069 irreducible k-points) and 8.4 min (11,263 irreducible k-points) on 32 vCPUs (AMD EPYC).", "Together these used 10 vCPU-hours."]}}